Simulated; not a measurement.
{"formula": "Na2In2ZrS6", "space_group": "C2/m", "property": "relaxed structure and formation energy", "method": {"name": "r²SCAN", "program": "dft", "known_error": "On compounds other than oxides and halides in our tests, it missed measured formation enthalpies by 0.06 eV per atom and volumes by 1.6% on average. Its competing phases and elements may have used any of our builds. Put on one zero, their energies agreed within 0.13 meV per atom in nine of ten, but about one magnetic run in fifty ended in another state."}, "notes": ["A learned potential took the relaxation's first steps, and DFT finished it. No distortion of lower symmetry was looked for, except any that an order of spins or orbitals brings, so the crystal may be unstable against one.", "The hull is built from a list of measured and predicted phases of these elements, in the same method. Most of those were relaxed by a learned potential and then loosely by DFT, which in a few left the potential's cell as it was.", "In our tests the cohesive energies of 22 transition metals missed by 0.4 eV per atom on average, and a compound carries its elements' errors in proportion.", "A label such as S1 counts that element's sites, in the structure's order.", "Our list of phases has no other structure of this formula, so none was compared.", "The gap in r²SCAN is typically 20 to 30% too narrow, by our tests."], "structure": {"cell": {"a": 6.574, "b": 11.252, "c": 7.114, "beta": 108.45}, "sites": [["Na", "4g", 0, 0.1691, 0], ["In", "4h", 0, 0.3319, 0.5], ["Zr", "2c", 0, 0, 0.5], ["S", "4i", 0.2544, 0, 0.2863], ["S", "8j", 0.2362, 0.1647, 0.7187]], "relaxed_in": "r²SCAN", "before_relaxation": {"source": "a calculated one from the Alexandria database", "space_group": "C2/m", "cell": {"a": 6.626, "b": 11.298, "c": 7.209, "beta": 108.49}, "sites": [["Na", "4g", 0, 0.1693, 0], ["In", "4h", 0, 0.3315, 0.5], ["Zr", "2c", 0, 0, 0.5], ["S", "4i", 0.2537, 0, 0.288], ["S", "8j", 0.2355, 0.1644, 0.7183]]}}, "values": {"formation_energy_eV_per_atom": -1.265, "energy_above_hull_meV_per_atom": 29, "cohesive_energy_eV_per_atom": 4.03, "band_gap_eV": 1.65, "gap_is_direct": false, "least_direct_gap_eV": 1.7, "density_g_per_cm3": 3.72, "volume_Å3_per_atom": 22.69, "magnetic_order": "none", "dimensions_of_bonding": 3, "is_polar": false, "nearest_neighbours_Å": {"Zr–S": 2.59, "In–S": 2.62, "Na–S": 2.88}, "neighbours": {"Na": "6 S (2 at 2.88 and 4 at 2.90 Å) [NaS₆ octahedron, angles 80 to 99°]", "In": "6 S (2 at 2.62, 2 at 2.63 and 2 at 2.67 Å) [InS₆ octahedron, angles 86 to 93°]", "Zr": "6 S (2 at 2.59 and 4 at 2.60 Å) [ZrS₆ octahedron]", "S1": "1 Zr at 2.59 Å, 2 In at 2.63 Å and 2 Na at 2.90 Å", "S2": "1 Zr at 2.60 Å, 2 In at 2.62 and 2.67 Å and 2 Na at 2.88 and 2.90 Å"}, "shortest_distances_of_other_pairs_Å": {"In–Zr": 3.73, "Na–Na": 3.76, "In–In": 3.77}, "lowest_mixture_of_other_formulas": [{"formula": "NaInS2", "space_group": "R-3m", "share_of_atoms": 0.727, "formation_energy_eV_per_atom": -1.107, "structure_is_from": "the Materials Project"}, {"formula": "ZrS2", "space_group": "P-3m1", "share_of_atoms": 0.273, "formation_energy_eV_per_atom": -1.793, "structure_is_from": "the Materials Project"}], "energy_above_that_mixture_meV_per_atom": 29}, "notes_on_the_results": {"notes": ["Through its 6 S, Na shares edges with 3 Na, 4 In and 2 Zr, and corners with 4 In and 2 Zr. Through its 6 S, In shares edges with 4 Na, 3 In and 3 Zr, and corners with 4 Na. Through its 6 S, Zr shares edges with 4 Na and 6 In, and corners with 4 Na.", "The formation energy is relative to bcc Na, tetragonal In, ω-Zr (lower in r²SCAN than its usual form) and orthorhombic S₈.", "No moments survive from a start with parallel spins.", "The band gap is indirect, from the zone-boundary point k = (0, 1, 0) to the zone-boundary point k = (0.5, 0.5, −0.5). The least direct gap lies at the zone-boundary point k = (0, 1, 0). Here k is in the reciprocal axes of the conventional cell."]}, "run_times": {"relaxation_and_ground_state": ["The learned potential PET-MAD, first guess at the structure, which DFT may not use (11 atoms): 14 s on 4 vCPUs (AMD EPYC).", "r²SCAN single point, 2 runs (11 atoms): 14 s (36 k-points, spin-polarised) and 19 s (160 k-points) on 4 vCPUs (Intel Xeon).", "r²SCAN relaxation (11 atoms, 36 k-points, 5 steps): 17 s on 4 vCPUs (Intel Xeon).", "r²SCAN single point with band energies (11 atoms, 36 k-points, bands at 108 k-points): 9 s on 16 vCPUs (Intel Xeon).", "r²SCAN single point with band energies, 2 runs (11 atoms, 36 k-points): 9 s (bands at 10 k-points) and 18 s (bands at 61 k-points) on 4 vCPUs (Intel Xeon).", "Together these used 8.5 vCPU-minutes."]}}